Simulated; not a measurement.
{"subject": "A step of wet etching: the Si–Si bond of SiHF₂–SiH₃, attacked in water by ClO⁻, as an oxidant, with 3 further water molecules", "context": "The cluster is a free molecule that stands for one site of silicon, with no lattice to hold it. The etchant is met in alkaline hypochlorite. Clusters and etchants are crossed systematically, so this needn't be a workable etch, and one step's rate isn't a film's etch rate.", "cluster_smiles": "F[SiH:1](F)[SiH3:2]", "etchant_smiles": "[O-:3][Cl:4]", "numbered_atoms": "1 is the centre, 2 leaves it, and 3 or an atom like it attacks, and parts from 4. Protons on N, O, S and halogens are free to move, so the names are of the starting forms.", "total_charge": -1, "method": {"search": "A learned potential (OrbMol-v2), with a correction for the solvent that we fitted to DFT, searched at random for the complexes, intermediates and saddles, with protons passing directly or by way of the other molecules. It kept only paths on which the named etchant breaks the named bond, though a water may bind the centre too, and which leave the cluster's other bonds whole. So an attack by another of the molecules, on another bond or on a capping group may be faster. Most of that search ran on a quicker network that we taught to copy the potential, which then refined the lowest. All structures are closed shells, so no path by way of radicals, or of the solid's own electrons and holes, was searched.", "structures_and_vibrations": "B3LYP-D4 in PySCF, in a C-PCM continuum of water with SMD's radii (but at least 2 Å for metals), then converged the lowest candidates, followed each saddle downhill to both its ends by relaxations in short steps, and gave the vibrations, by differences of its forces. Its basis is def2-SVP on H to F, and def2-TZVP on heavier atoms without the main groups' f functions, with diffuse functions on N, chalcogens and halogens. Every structure, vibration and energy here is from DFT or beyond. ", "energies": "Final energies are single points by PySCF, in the def2-TZVPD basis with density fitting, in SMD's continuum of water at 25 °C, with SMD18's radii for Br and I and at least 2 Å for each metal. Elements past Kr have def2's scalar-relativistic core potentials, and there is no other relativity, no spin–orbit coupling and no counterpoise correction. The second continuum is C-PCM, with 1.2 times the van der Waals radii (1.32 Å for H, and at least 2.4 Å for metals) and no surface tensions. The values in a vacuum are on the same structures. There most ions with two or more negative charges don't bind their last electrons, which only the basis holds in. CCSD(T) is a composite estimate of its basis limit in a vacuum, with ωB97M-V's solvation energy added: Hartree–Fock in quadruple zeta, MP2's correlation extrapolated from triple and quadruple zeta (both by PySCF), and Psi4's DLPNO-CCSD(T) less its local MP2 in triple zeta, with its normal cut-offs, but for a tight one on pairs and looser ones on triples. The bases are jun-cc-pV(n+d)Z for H, B to F and Al to Cl, cc-pwCVnZ for the d block, and aug-cc-pwCVnZ less its highest diffuse shell for the heavier p block, with core potentials from Cu on. The d block's outer cores and the heavier p block's d shells are correlated, and other cores are frozen. On 14 small reactions of ours, the local approximation was 0.014 eV (0.6% of their mean size) from canonical CCSD(T) on average, and at most 0.04 eV (3%), and bound every complex a little too weakly.", "charges_and_bond_orders": "Charges, Wiberg's bond orders (both in intrinsic atomic orbitals) and frontier levels are ωB97M-V's in SMD. Atoms are numbered by their lines in that point's own structure, and angles are in degrees.", "free_energies": "A free energy adds to each method's energy the zero-point and thermal terms of a rigid rotor and harmonic oscillator, with Grimme's free-rotor entropy for soft modes, at 1 mol/L. Each state is the lowest arrangement that was found for it, with no symmetry number or entropy of conformers, so values are for one bond. Changes of conformer and of hydrogen bonds, the moves of protons away from an intermediate's centre or within the reactants' and products' complexes, and a metal's uptake of water are all taken to be fast.", "barriers_and_rates": "The barrier is the largest rise in free energy along the path, from the separate reactants, their complex, or any intermediate that is reached before that rise's top. B3LYP-D4, with estimated thermal terms, judges which minima off the path are so reached. But where such a minimum seemed deep enough to raise the barrier, and its way in lay within about 30 kJ/mol of that top, ωB97M-V at 25 °C settles it for all methods. Every method's barrier is along the path that is lowest by ωB97M-V, which needn't be its own lowest. Rates are Eyring's, with no tunnelling or recrossing. The continuum is that of pure water at 25 °C at every temperature, which is a rough stand-in for a hot or concentrated bath, and its own entropy is counted in the energy. Bringing molecules together costs a gas's entropy here, so a barrier from the separate reactants probably grows too fast with temperature, by roughly 15 kJ/mol in 100 K, and these rates give no reliable activation energy."}, "known_errors": "These calculations missed their check against measurements, in every method. On 31 measured rates of molecules in water, ωB97M-V's barriers are 13 kJ/mol (17%) off on average, which is over a hundredfold in rate. It orders 49 of 53 clearly different pairs of molecules' rates rightly, but its differences are about as far off as the measured ones are large. Against 19 etch rates of Si, Ge and their compounds, each taken as one site's barrier, it's 27 kJ/mol (30%) off, and orders only 16 of 21 clear pairs rightly, so it doesn't predict selectivities. Its 22 activation energies are 30 kJ/mol (51%) too low on average. No molecule tested an oxidation, fluoride's attack on Si, or any bond of Si or Ge but Si–O, and nothing tested HfO₂, ZrO₂, a low-k film or any III–V compound but AlN. For Si–Si and Si–H bonds, ωB97M-V's barriers are 4 kJ/mol (5%) off on average against five etch rates of silicon, in baths with no oxidant. The products' complex is the lowest oxidised form that was found, which may lie further steps beyond the last saddle. The search sought only the transfer of the oxidant's O, and not of its Cl, which may be much faster. In our own tests, three new searches in place of the one, with an earlier and less thorough way of following them up, moved 102 barriers by 4 kJ/mol (6%) on average, 13 of them by over 10, and by at most 26. Converging and vibrating the structures again in a triple-zeta basis on every atom moved 21 smaller cases' barriers by 1.2 kJ/mol (1.4%) on average, and by at most 4. The forces leave out the grid's response. Adding it, on a finer grid, moved 34 structures' free energies by 0.3 kJ/mol on average (0.4% of a typical barrier), and by at most 3.", "separate_reactants": {"about": "The zero of every level is the cluster alone at 1 mol/L, and the etchant together with its waters at 1 mol/L, each in the continuum.", "cluster": {"centre": "Si2", "centre's_charge": 1.35, "centre's_neighbours": [{"atoms": "Si2–Si4", "group": "SiH₃, which leaves", "length_ang": 2.346, "bond_order": 0.95, "charge": 0.35}, {"atoms": "Si2–F1", "group": "F", "length_ang": 1.621, "bond_order": 0.63, "charge": -0.59, "hydrogen_bonds_accepted": 0, "angle_from_the_leaving_atom": 110}, {"atoms": "Si2–F3", "group": "F", "length_ang": 1.621, "bond_order": 0.63, "charge": -0.59, "hydrogen_bonds_accepted": 0, "angle_from_the_leaving_atom": 109}, {"atoms": "Si2–H5", "group": "H", "length_ang": 1.476, "bond_order": 0.89, "charge": -0.18, "angle_from_the_leaving_atom": 119}], "highest_filled_eV": -10.514, "lowest_empty_eV": 1.002}, "etchant_with_its_waters": {"molecules": "OCl⁻ + 3 H₂O", "highest_filled_eV": -9.177, "imaginary_modes_counted_as_real_per_cm": ["35i"]}}, "mechanism": "oxidation in several steps", "lowest_path_found": [{"point": "the reactants' complex", "molecules": "Si₂H₄F₂ + OCl⁻ + 3 H₂O", "free_energy_at_25_C_kJ_per_mol": {"ωB97M-V": 24.4, "PBE0-D3(BJ)": 30.0, "r²SCAN-D4": 25.0, "LC-ωPBE-D3(BJ)": 28.8, "CCSD(T)": 32.6, "ωB97M-V in C-PCM": 20.3}, "energy_without_thermal_terms_by_ωB97M-V_kJ_per_mol": -36.4, "centre": "Si2", "centre's_charge": 1.3, "centre's_neighbours": [{"atoms": "Si2–Si4", "group": "SiH₃, which leaves", "length_ang": 2.337, "bond_order": 0.95, "charge": 0.35}, {"atoms": "Si2–F1", "group": "F", "length_ang": 1.634, "bond_order": 0.6, "charge": -0.6, "hydrogen_bonds_accepted": 0, "angle_from_the_leaving_atom": 111}, {"atoms": "Si2–F3", "group": "F", "length_ang": 1.654, "bond_order": 0.57, "charge": -0.62, "hydrogen_bonds_accepted": 0, "angle_from_the_leaving_atom": 103}, {"atoms": "Si2–H10", "group": "H", "length_ang": 1.467, "bond_order": 0.88, "charge": -0.19, "angle_from_the_leaving_atom": 128}]}, {"point": "saddle 1", "what": "Between the two ends of its descents, Si2–O7 forms.", "unstable_mode_per_cm": "3, which isn't imaginary", "that_mode_mostly_changes": ["Si2–O7"], "free_energy_at_25_C_kJ_per_mol": {"ωB97M-V": 29.1, "PBE0-D3(BJ)": 34.8, "r²SCAN-D4": 29.6, "LC-ωPBE-D3(BJ)": 33.4, "CCSD(T)": 37.1, "ωB97M-V in C-PCM": 24.9}, "energy_without_thermal_terms_by_ωB97M-V_kJ_per_mol": -36.5, "centre": "Si2", "centre's_charge": 1.31, "centre's_neighbours": [{"atoms": "Si2–Si4", "group": "SiH₃, which leaves", "length_ang": 2.336, "bond_order": 0.95, "charge": 0.35}, {"atoms": "Si2–F1", "group": "F", "length_ang": 1.634, "bond_order": 0.6, "charge": -0.6, "hydrogen_bonds_accepted": 0, "angle_from_the_leaving_atom": 111}, {"atoms": "Si2–F3", "group": "F", "length_ang": 1.652, "bond_order": 0.57, "charge": -0.61, "hydrogen_bonds_accepted": 0, "angle_from_the_leaving_atom": 103}, {"atoms": "Si2–O7", "group": "OH₂", "length_ang": 2.518, "bond_order": 0.14, "charge": -0.79, "hydrogen_bonds_accepted": 0, "angle_from_the_leaving_atom": 78}, {"atoms": "Si2–H10", "group": "H", "length_ang": 1.467, "bond_order": 0.88, "charge": -0.18, "angle_from_the_leaving_atom": 128}]}, {"point": "intermediate 1", "what": "an adduct", "molecules": "Si₂H₆OF₂ + OCl⁻ + 2 H₂O", "free_energy_at_25_C_kJ_per_mol": {"ωB97M-V": 17.2, "PBE0-D3(BJ)": 16.7, "r²SCAN-D4": 11.2, "LC-ωPBE-D3(BJ)": 17.7, "CCSD(T)": 27.0, "ωB97M-V in C-PCM": 10.9}, "energy_without_thermal_terms_by_ωB97M-V_kJ_per_mol": -52.7, "centre": "Si2", "centre's_charge": 1.31, "centre's_neighbours": [{"atoms": "Si2–Si4", "group": "SiH₃, which leaves", "length_ang": 2.352, "bond_order": 0.92, "charge": 0.3}, {"atoms": "Si2–F1", "group": "F", "length_ang": 1.728, "bond_order": 0.47, "charge": -0.66, "hydrogen_bonds_accepted": 0, "angle_from_the_leaving_atom": 89}, {"atoms": "Si2–F3", "group": "F", "length_ang": 1.654, "bond_order": 0.58, "charge": -0.61, "hydrogen_bonds_accepted": 0, "angle_from_the_leaving_atom": 120}, {"atoms": "Si2–O9", "group": "OH₂", "length_ang": 1.894, "bond_order": 0.43, "charge": -0.76, "hydrogen_bonds_accepted": 0, "angle_from_the_leaving_atom": 91}, {"atoms": "Si2–H10", "group": "H", "length_ang": 1.48, "bond_order": 0.86, "charge": -0.22, "angle_from_the_leaving_atom": 126}]}, {"point": "held point 1", "what": "No lower saddle was found for this part, in which Si2–O5 forms and Si2–O8 breaks. In its place this is the structure relaxed with Si2–O5 held apart, from which DFT falls to the bonded side when it's let go.", "force_left_on_that_bond_eV_per_ang": 0.09, "free_energy_at_25_C_kJ_per_mol": {"ωB97M-V": 32.8, "PBE0-D3(BJ)": 38.6, "r²SCAN-D4": 32.5, "LC-ωPBE-D3(BJ)": 38.2, "CCSD(T)": 41.2, "ωB97M-V in C-PCM": 29.3}, "energy_without_thermal_terms_by_ωB97M-V_kJ_per_mol": -33.8, "centre": "Si2", "centre's_charge": 1.3, "centre's_neighbours": [{"atoms": "Si2–Si4", "group": "SiH₃, which leaves", "length_ang": 2.337, "bond_order": 0.95, "charge": 0.35}, {"atoms": "Si2–F1", "group": "F", "length_ang": 1.663, "bond_order": 0.55, "charge": -0.61, "hydrogen_bonds_accepted": 0, "angle_from_the_leaving_atom": 101}, {"atoms": "Si2–F3", "group": "F", "length_ang": 1.631, "bond_order": 0.61, "charge": -0.59, "hydrogen_bonds_accepted": 0, "angle_from_the_leaving_atom": 114}, {"atoms": "Si2–O5", "group": "O(Cl)", "length_ang": 3.367, "bond_order": 0, "charge": -0.79, "hydrogen_bonds_accepted": 2, "angle_from_the_leaving_atom": 66}, {"atoms": "Si2–O8", "group": "OH₂", "length_ang": 2.442, "bond_order": 0.17, "charge": -0.77, "hydrogen_bonds_accepted": 0, "angle_from_the_leaving_atom": 81}, {"atoms": "Si2–H10", "group": "H", "length_ang": 1.469, "bond_order": 0.88, "charge": -0.18, "angle_from_the_leaving_atom": 127}]}, {"point": "intermediate 2", "what": "an adduct", "molecules": "Si₂H₄OClF₂⁻ + 3 H₂O", "free_energy_at_25_C_kJ_per_mol": {"ωB97M-V": -19.4, "PBE0-D3(BJ)": -13.8, "r²SCAN-D4": -24.7, "LC-ωPBE-D3(BJ)": -10.8, "CCSD(T)": -13.0, "ωB97M-V in C-PCM": -21.0}, "energy_without_thermal_terms_by_ωB97M-V_kJ_per_mol": -88.3, "centre": "Si2", "centre's_charge": 1.31, "centre's_neighbours": [{"atoms": "Si2–Si4", "group": "SiH₃, which leaves", "length_ang": 2.374, "bond_order": 0.87, "charge": 0.29}, {"atoms": "Si2–F1", "group": "F", "length_ang": 1.654, "bond_order": 0.58, "charge": -0.61, "hydrogen_bonds_accepted": 0, "angle_from_the_leaving_atom": 123}, {"atoms": "Si2–F3", "group": "F", "length_ang": 1.745, "bond_order": 0.45, "charge": -0.64, "hydrogen_bonds_accepted": 1, "angle_from_the_leaving_atom": 88}, {"atoms": "Si2–O5", "group": "O(Cl)", "length_ang": 1.816, "bond_order": 0.5, "charge": -0.72, "hydrogen_bonds_accepted": 1, "angle_from_the_leaving_atom": 84}, {"atoms": "Si2–H10", "group": "H", "length_ang": 1.48, "bond_order": 0.86, "charge": -0.21, "angle_from_the_leaving_atom": 126}]}, {"point": "saddle 2", "what": "Between the two ends of its descents, Si4–O5 forms, Si2–Si4 breaks and O5–Cl6 breaks.", "unstable_mode_per_cm": "345i", "that_mode_mostly_changes": ["O5–Cl6", "Si4–O5"], "free_energy_at_25_C_kJ_per_mol": {"ωB97M-V": 6.6, "PBE0-D3(BJ)": -0.9, "r²SCAN-D4": -28.4, "LC-ωPBE-D3(BJ)": 30.2, "CCSD(T)": 7.1, "ωB97M-V in C-PCM": 3.3}, "energy_without_thermal_terms_by_ωB97M-V_kJ_per_mol": -61.3, "centre": "Si2", "centre's_charge": 1.4, "centre's_neighbours": [{"atoms": "Si2–Si4", "group": "SiH₃, which leaves", "length_ang": 2.446, "bond_order": 0.7, "charge": 0.33}, {"atoms": "Si2–F1", "group": "F", "length_ang": 1.648, "bond_order": 0.58, "charge": -0.61, "hydrogen_bonds_accepted": 0, "angle_from_the_leaving_atom": 126}, {"atoms": "Si2–F3", "group": "F", "length_ang": 1.712, "bond_order": 0.48, "charge": -0.62, "hydrogen_bonds_accepted": 1, "angle_from_the_leaving_atom": 89}, {"atoms": "Si2–O5", "group": "O(Cl)", "length_ang": 1.74, "bond_order": 0.59, "charge": -0.69, "hydrogen_bonds_accepted": 1, "angle_from_the_leaving_atom": 71}, {"atoms": "Si2–H10", "group": "H", "length_ang": 1.477, "bond_order": 0.86, "charge": -0.22, "angle_from_the_leaving_atom": 123}], "other_changing_bonds": [{"atoms": "Si4–O5", "length_ang": 2.511, "bond_order": 0.16}, {"atoms": "O5–Cl6", "length_ang": 1.899, "bond_order": 0.77}]}, {"point": "the products' complex", "molecules": "Si₂H₆O₂F₂ + Cl⁻ + 2 H₂O", "free_energy_at_25_C_kJ_per_mol": {"ωB97M-V": -507.8, "PBE0-D3(BJ)": -482.9, "r²SCAN-D4": -501.5, "LC-ωPBE-D3(BJ)": -495.0, "CCSD(T)": -503.8, "ωB97M-V in C-PCM": -524.0}, "energy_without_thermal_terms_by_ωB97M-V_kJ_per_mol": -588.9, "centre": "Si2", "centre's_charge": 1.73, "centre's_neighbours": [{"atoms": "Si2–Si4", "group": "SiH₃(O), which leaves", "length_ang": 3.07, "bond_order": 0, "charge": 1.03}, {"atoms": "Si2–F1", "group": "F", "length_ang": 1.636, "bond_order": 0.6, "charge": -0.6, "hydrogen_bonds_accepted": 0}, {"atoms": "Si2–F3", "group": "F", "length_ang": 1.695, "bond_order": 0.52, "charge": -0.64, "hydrogen_bonds_accepted": 0}, {"atoms": "Si2–O5", "group": "O(Si)", "length_ang": 1.649, "bond_order": 0.7, "charge": -1.03, "hydrogen_bonds_accepted": 0}, {"atoms": "Si2–O8", "group": "OH₂", "length_ang": 1.906, "bond_order": 0.4, "charge": -0.73, "hydrogen_bonds_accepted": 0}, {"atoms": "Si2–H10", "group": "H", "length_ang": 1.47, "bond_order": 0.83, "charge": -0.23}]}], "barrier": {"at_25_C_kJ_per_mol": {"ωB97M-V": 32.8, "PBE0-D3(BJ)": 38.6, "r²SCAN-D4": 32.5, "LC-ωPBE-D3(BJ)": 41.0, "CCSD(T)": 41.2, "ωB97M-V in C-PCM": 29.3}, "range_over_the_methods_kJ_per_mol": 11.9, "that_range_as_percent_of_ωB97M-V's_barrier": 36, "by_ωB97M-V_it_runs": "from the separate reactants to held point 1", "its_parts_by_ωB97M-V_kJ_per_mol": {"energy_in_a_vacuum": -71.6, "the_continuum": 37.8, "zero_point_energy": 10.0, "thermal_enthalpy": -2.6, "minus_T_times_entropy": 59.2}, "the_same_rise_by_the_structures'_B3LYP-D4_kJ_per_mol": 37.5}, "rates": [{"celsius": 25, "barrier_by_ωB97M-V_kJ_per_mol": 32.8, "log10_of_the_rate_per_second_with_1_mol_per_L_of_etchant": {"ωB97M-V": 7.0, "PBE0-D3(BJ)": 6.0, "r²SCAN-D4": 7.1, "LC-ωPBE-D3(BJ)": 5.6, "CCSD(T)": 5.6, "ωB97M-V in C-PCM": 7.7}, "log10_of_the_dilute_rate_constant_from_the_separate_reactants_by_ωB97M-V_L_per_mol_s": 7.0}, {"celsius": 80, "barrier_by_ωB97M-V_kJ_per_mol": 43.5, "log10_of_the_rate_per_second_with_1_mol_per_L_of_etchant": {"ωB97M-V": 6.4, "PBE0-D3(BJ)": 5.6, "r²SCAN-D4": 6.5, "LC-ωPBE-D3(BJ)": 5.6, "CCSD(T)": 5.2, "ωB97M-V in C-PCM": 6.9}}], "another_path": {"mechanism": "oxidation in several steps", "points": ["the reactants' complex", {"point": "held point 2", "what": "No lower saddle was found for this part, in which Si2–O5 forms. In its place this is the structure relaxed with Si2–O5 held apart, from which DFT falls to the bonded side when it's let go.", "force_left_on_that_bond_eV_per_ang": 0.11, "free_energy_at_25_C_kJ_per_mol": {"ωB97M-V": 34.9, "PBE0-D3(BJ)": 40.3, "r²SCAN-D4": 35.0, "LC-ωPBE-D3(BJ)": 39.9, "CCSD(T)": 43.0, "ωB97M-V in C-PCM": 30.7}, "energy_without_thermal_terms_by_ωB97M-V_kJ_per_mol": -30.8, "centre": "Si2", "centre's_charge": 1.31, "centre's_neighbours": [{"atoms": "Si2–Si4", "group": "SiH₃, which leaves", "length_ang": 2.34, "bond_order": 0.95, "charge": 0.35}, {"atoms": "Si2–F1", "group": "F", "length_ang": 1.649, "bond_order": 0.58, "charge": -0.61, "hydrogen_bonds_accepted": 0, "angle_from_the_leaving_atom": 104}, {"atoms": "Si2–F3", "group": "F", "length_ang": 1.63, "bond_order": 0.61, "charge": -0.59, "hydrogen_bonds_accepted": 0, "angle_from_the_leaving_atom": 112}, {"atoms": "Si2–O5", "group": "O(Cl)", "length_ang": 3.366, "bond_order": 0, "charge": -0.76, "hydrogen_bonds_accepted": 2, "angle_from_the_leaving_atom": 58}, {"atoms": "Si2–H10", "group": "H", "length_ang": 1.468, "bond_order": 0.88, "charge": -0.18, "angle_from_the_leaving_atom": 126}]}, "intermediate 2", "saddle 2", "the products' complex"], "barrier_at_25_C_kJ_per_mol": {"ωB97M-V": 49.7, "PBE0-D3(BJ)": 49.1, "r²SCAN-D4": 48.0, "LC-ωPBE-D3(BJ)": 52.4, "CCSD(T)": 47.2, "ωB97M-V in C-PCM": 50.9}}, "other_minima": [{"point": "intermediate 3", "what": "an adduct", "molecules": "Si₂H₅OF₂⁻ + HOCl + 2 H₂O", "free_energy_at_25_C_kJ_per_mol": {"ωB97M-V": -14.7, "PBE0-D3(BJ)": -8.8, "r²SCAN-D4": -13.0, "LC-ωPBE-D3(BJ)": -12.5, "CCSD(T)": -4.3, "ωB97M-V in C-PCM": -20.2}, "energy_without_thermal_terms_by_ωB97M-V_kJ_per_mol": -81.8, "centre": "Si2", "centre's_charge": 1.32, "centre's_neighbours": [{"atoms": "Si2–Si4", "group": "SiH₃, which leaves", "length_ang": 2.356, "bond_order": 0.9, "charge": 0.26}, {"atoms": "Si2–F1", "group": "F", "length_ang": 1.735, "bond_order": 0.46, "charge": -0.68, "hydrogen_bonds_accepted": 0, "angle_from_the_leaving_atom": 94}, {"atoms": "Si2–F3", "group": "F", "length_ang": 1.808, "bond_order": 0.4, "charge": -0.65, "hydrogen_bonds_accepted": 1, "angle_from_the_leaving_atom": 87}, {"atoms": "Si2–O7", "group": "OH", "length_ang": 1.693, "bond_order": 0.67, "charge": -0.87, "hydrogen_bonds_accepted": 1, "angle_from_the_leaving_atom": 118}, {"atoms": "Si2–H10", "group": "H", "length_ang": 1.486, "bond_order": 0.85, "charge": -0.23, "angle_from_the_leaving_atom": 124}], "imaginary_modes_counted_as_real_per_cm": ["6i"]}, {"point": "intermediate 4", "what": "an intermediate with the bond whole", "molecules": "Si₂H₄OClF₂⁻ + 3 H₂O", "free_energy_at_25_C_kJ_per_mol": {"ωB97M-V": 32.7, "PBE0-D3(BJ)": 35.6, "r²SCAN-D4": 28.7, "LC-ωPBE-D3(BJ)": 42.2, "CCSD(T)": 39.3, "ωB97M-V in C-PCM": 28.9}, "energy_without_thermal_terms_by_ωB97M-V_kJ_per_mol": -35.1, "centre": "Si2", "centre's_charge": 1.27, "centre's_neighbours": [{"atoms": "Si2–Si4", "group": "SiH₃(O), which leaves", "length_ang": 2.364, "bond_order": 0.89, "charge": 0.47}, {"atoms": "Si2–F1", "group": "F", "length_ang": 1.633, "bond_order": 0.61, "charge": -0.59, "hydrogen_bonds_accepted": 0, "angle_from_the_leaving_atom": 109}, {"atoms": "Si2–F3", "group": "F", "length_ang": 1.634, "bond_order": 0.61, "charge": -0.6, "hydrogen_bonds_accepted": 0, "angle_from_the_leaving_atom": 108}, {"atoms": "Si2–H10", "group": "H", "length_ang": 1.478, "bond_order": 0.87, "charge": -0.19, "angle_from_the_leaving_atom": 126}]}], "ways_into_side_wells": [{"from": "the reactants' complex", "to": "intermediate 3", "point": "saddle 3", "what": "Between the two ends of its descents, Si2–O9 forms and H19 moves from O9 to O5.", "unstable_mode_per_cm": "24, which isn't imaginary", "that_mode_mostly_changes": ["Si2–O9"], "free_energy_at_25_C_kJ_per_mol": {"ωB97M-V": 34.0, "PBE0-D3(BJ)": 40.3, "r²SCAN-D4": 34.5, "LC-ωPBE-D3(BJ)": 38.9, "CCSD(T)": 43.2, "ωB97M-V in C-PCM": 29.8}, "energy_without_thermal_terms_by_ωB97M-V_kJ_per_mol": -31.9, "centre": "Si2", "centre's_charge": 1.3, "centre's_neighbours": [{"atoms": "Si2–Si4", "group": "SiH₃, which leaves", "length_ang": 2.336, "bond_order": 0.95, "charge": 0.35}, {"atoms": "Si2–F1", "group": "F", "length_ang": 1.653, "bond_order": 0.57, "charge": -0.61, "hydrogen_bonds_accepted": 0, "angle_from_the_leaving_atom": 103}, {"atoms": "Si2–F3", "group": "F", "length_ang": 1.635, "bond_order": 0.6, "charge": -0.6, "hydrogen_bonds_accepted": 0, "angle_from_the_leaving_atom": 111}, {"atoms": "Si2–O9", "group": "OH₂", "length_ang": 2.503, "bond_order": 0.15, "charge": -0.8, "hydrogen_bonds_accepted": 0, "angle_from_the_leaving_atom": 78}, {"atoms": "Si2–H10", "group": "H", "length_ang": 1.466, "bond_order": 0.88, "charge": -0.19, "angle_from_the_leaving_atom": 129}]}, {"from": "the reactants' complex", "to": "intermediate 4", "point": "saddle 4", "what": "Between the two ends of its descents, Si4–O5 forms.", "unstable_mode_per_cm": "79i", "that_mode_mostly_changes": ["Si4–O5"], "free_energy_at_25_C_kJ_per_mol": {"ωB97M-V": 36.5, "PBE0-D3(BJ)": 40.9, "r²SCAN-D4": 36.2, "LC-ωPBE-D3(BJ)": 43.7, "CCSD(T)": 43.6, "ωB97M-V in C-PCM": 32.7}, "energy_without_thermal_terms_by_ωB97M-V_kJ_per_mol": -32.1, "centre": "Si2", "centre's_charge": 1.3, "centre's_neighbours": [{"atoms": "Si2–Si4", "group": "SiH₃(O), which leaves", "length_ang": 2.344, "bond_order": 0.93, "charge": 0.4}, {"atoms": "Si2–F1", "group": "F", "length_ang": 1.629, "bond_order": 0.62, "charge": -0.59, "hydrogen_bonds_accepted": 0, "angle_from_the_leaving_atom": 109}, {"atoms": "Si2–F3", "group": "F", "length_ang": 1.633, "bond_order": 0.61, "charge": -0.59, "hydrogen_bonds_accepted": 0, "angle_from_the_leaving_atom": 108}, {"atoms": "Si2–H10", "group": "H", "length_ang": 1.474, "bond_order": 0.88, "charge": -0.19, "angle_from_the_leaving_atom": 124}], "other_changing_bonds": [{"atoms": "Si4–O5", "length_ang": 2.296, "bond_order": 0.16}]}, {"from": "intermediate 4", "to": "intermediate 3", "point": "saddle 5", "what": "Between the two ends of its descents, Si2–O7 forms, Si4–O5 breaks and H14 moves from O7 to O5.", "unstable_mode_per_cm": "45i", "that_mode_mostly_changes": ["Si2–O7", "Si4–O5"], "free_energy_at_25_C_kJ_per_mol": {"ωB97M-V": 44.6, "PBE0-D3(BJ)": 48.4, "r²SCAN-D4": 42.8, "LC-ωPBE-D3(BJ)": 51.0, "CCSD(T)": 52.2, "ωB97M-V in C-PCM": 38.1}, "energy_without_thermal_terms_by_ωB97M-V_kJ_per_mol": -24.2, "centre": "Si2", "centre's_charge": 1.31, "centre's_neighbours": [{"atoms": "Si2–Si4", "group": "SiH₃, which leaves", "length_ang": 2.345, "bond_order": 0.95, "charge": 0.38}, {"atoms": "Si2–F1", "group": "F", "length_ang": 1.641, "bond_order": 0.59, "charge": -0.6, "hydrogen_bonds_accepted": 0, "angle_from_the_leaving_atom": 104}, {"atoms": "Si2–F3", "group": "F", "length_ang": 1.621, "bond_order": 0.62, "charge": -0.59, "hydrogen_bonds_accepted": 0, "angle_from_the_leaving_atom": 118}, {"atoms": "Si2–O7", "group": "OH₂", "length_ang": 2.882, "bond_order": 0.07, "charge": -0.79, "hydrogen_bonds_accepted": 1, "angle_from_the_leaving_atom": 82}, {"atoms": "Si2–H10", "group": "H", "length_ang": 1.476, "bond_order": 0.88, "charge": -0.19, "angle_from_the_leaving_atom": 120}], "other_changing_bonds": [{"atoms": "Si4–O5", "length_ang": 2.57, "bond_order": 0.1}]}, {"from": "intermediate 1", "to": "intermediate 4", "point": "saddle 6", "what": "Between the two ends of its descents, Si4–O5 forms and Si2–O7 breaks.", "unstable_mode_per_cm": "50i", "that_mode_mostly_changes": ["Si4–O5"], "free_energy_at_25_C_kJ_per_mol": {"ωB97M-V": 35.9, "PBE0-D3(BJ)": 43.4, "r²SCAN-D4": 34.6, "LC-ωPBE-D3(BJ)": 45.7, "CCSD(T)": 45.9, "ωB97M-V in C-PCM": 31.6}, "energy_without_thermal_terms_by_ωB97M-V_kJ_per_mol": -33.1, "centre": "Si2", "centre's_charge": 1.27, "centre's_neighbours": [{"atoms": "Si2–Si4", "group": "SiH₃(O), which leaves", "length_ang": 2.342, "bond_order": 0.92, "charge": 0.42}, {"atoms": "Si2–F1", "group": "F", "length_ang": 1.651, "bond_order": 0.58, "charge": -0.61, "hydrogen_bonds_accepted": 0, "angle_from_the_leaving_atom": 104}, {"atoms": "Si2–F3", "group": "F", "length_ang": 1.63, "bond_order": 0.6, "charge": -0.59, "hydrogen_bonds_accepted": 0, "angle_from_the_leaving_atom": 121}, {"atoms": "Si2–O7", "group": "OH₂", "length_ang": 2.664, "bond_order": 0.11, "charge": -0.79, "hydrogen_bonds_accepted": 0, "angle_from_the_leaving_atom": 83}, {"atoms": "Si2–H10", "group": "H", "length_ang": 1.477, "bond_order": 0.88, "charge": -0.19, "angle_from_the_leaving_atom": 119}], "other_changing_bonds": [{"atoms": "Si4–O5", "length_ang": 2.157, "bond_order": 0.21}]}], "net_reaction": {"about": "That bond's reaction with the neutral reagent, between separate molecules in the continuum with no explicit water, each at 1 mol/L but for water, which is pure. The path's own products may differ from these, as by taking up water. Against eight measured equilibria, ωB97M-V's net reactions are 28 kJ/mol (109%) too favourable for the four in which HF replaces a borate's OH, and 6 (47%) off on average for the rest.", "smiles": "F[SiH](F)[SiH3] + OCl >> Cl + F[SiH](F)O[SiH3]", "free_energy_at_25_C_kJ_per_mol": {"ωB97M-V": -467.3, "PBE0-D3(BJ)": -443.2, "r²SCAN-D4": -460.6, "LC-ωPBE-D3(BJ)": -459.6, "CCSD(T)": -473.4, "ωB97M-V in C-PCM": -472.6}, "energy_without_thermal_terms_by_ωB97M-V_kJ_per_mol": -472.6}, "other_saddles_or_held_points": {"about": "These are the structures' own B3LYP-D4 energies, with no thermal terms, above the reactants' complex. None is on the paths above.", "list": [{"between": ["intermediate 4", "intermediate 2"], "is_a_saddle": true, "energy_kJ_per_mol": 9.7, "changing_bonds_ang": ["Si–O 2.83", "Si–O 2.20"]}, {"between": ["the products' complex", "intermediate 3"], "is_a_saddle": true, "energy_kJ_per_mol": 17.9, "changing_bonds_ang": ["Si–Si 2.47", "Si–O 2.09", "Si–O 2.76", "O–Cl 1.84", "O–H 1.03", "O–H 1.55"]}]}, "starts_in_the_search": 8547, "doubts": ["Some of these results are doubtful; see the notes after them."], "series": ["Si–SiH₃, with H or F on the centre, in which what changes is the number of F groups on the centre", "SiHF₂–SiH₃ with each etchant"], "structures_ang": {"the separate cluster": ["F 0.744 1.172 1.769", "Si -0.167 1.025 0.436", "F 0.447 2.118 -0.592", "Si 0.087 -1.126 -0.465", "H -1.520 1.492 0.795", "H -0.664 -1.192 -1.743", "H 1.530 -1.375 -0.700", "H -0.457 -2.113 0.500"], "the reactants' complex": ["F 2.416 -1.266 -1.759", "Si 0.864 -0.775 -1.618", "F 0.425 -0.855 -3.211", "Si -0.462 -2.419 -0.618", "O -0.456 0.978 1.413", "Cl -1.253 0.462 2.824", "O 1.523 -0.588 0.777", "O 0.506 3.434 1.735", "O -1.957 0.422 -0.731", "H 0.846 0.675 -1.391", "H -1.572 -2.807 -1.528", "H 0.394 -3.620 -0.408", "H -1.019 -2.008 0.688", "H 2.341 -0.071 0.835", "H 0.792 0.027 1.110", "H -0.206 4.039 1.484", "H 0.115 2.519 1.625", "H -1.425 0.657 0.082", "H -1.870 1.194 -1.309"], "saddle 1": ["F 1.960 -1.468 -2.182", "Si 0.575 -0.697 -1.783", "F -0.041 -0.469 -3.299", "Si -0.954 -2.159 -0.791", "O 0.039 0.919 1.518", "Cl -0.711 0.443 2.967", "O 1.523 -0.982 0.532", "O -1.729 0.973 -0.492", "O 1.207 3.285 1.831", "H 0.904 0.677 -1.388", "H -0.376 -3.531 -0.848", "H -1.246 -1.832 0.621", "H -2.224 -2.169 -1.565", "H 2.442 -0.675 0.526", "H 0.998 -0.253 0.996", "H -1.117 0.962 0.297", "H -2.572 0.635 -0.158", "H 0.746 2.403 1.722", "H 0.575 3.936 1.495"], "intermediate 1": ["F 3.465 -0.188 -0.260", "Si 1.818 -0.119 0.261", "F 1.432 0.884 -0.997", "Si 1.668 -2.452 0.002", "O -1.836 -0.866 -0.557", "Cl -1.222 -1.276 -2.091", "O -2.895 1.587 -0.570", "O -1.057 2.395 1.284", "O 0.018 -0.030 0.845", "H 2.179 0.600 1.503", "H 2.066 -2.848 -1.377", "H 2.648 -3.089 0.929", "H 0.337 -3.048 0.292", "H -2.531 0.656 -0.642", "H -2.773 1.977 -1.448", "H -0.510 3.117 0.939", "H -1.748 2.237 0.589", "H -0.765 -0.428 0.215", "H -0.292 0.890 1.083"], "held point 1": ["F -0.224 -2.240 -1.526", "Si 0.156 -0.621 -1.493", "F 0.274 -0.371 -3.100", "Si -1.772 0.289 -0.535", "O 0.280 -0.404 1.865", "Cl -0.825 -0.064 3.113", "O 0.172 -3.015 1.406", "O 0.796 1.735 -1.462", "O 1.455 1.811 1.142", "H 1.493 -0.682 -0.887", "H -1.524 1.493 0.284", "H -2.663 0.680 -1.666", "H -2.486 -0.740 0.260", "H 0.205 -2.027 1.580", "H -0.032 -3.087 0.461", "H 1.089 1.868 -0.517", "H 1.594 1.862 -1.999", "H 1.030 2.543 1.614", "H 0.982 0.970 1.461"], "intermediate 2": ["F -0.409 0.304 1.808", "Si -1.569 0.217 0.633", "F -1.519 1.952 0.453", "Si -1.054 0.055 -1.679", "O -1.479 -1.596 0.592", "Cl -1.907 -2.476 2.031", "O 2.547 0.388 0.056", "O 1.247 -2.060 0.180", "O 1.188 2.841 0.274", "H -2.930 0.247 1.213", "H -0.823 -1.310 -2.217", "H -2.204 0.639 -2.430", "H 0.141 0.880 -2.003", "H 1.633 1.967 0.206", "H 3.211 0.339 0.761", "H 1.355 -2.554 -0.647", "H 2.058 -0.468 0.113", "H 0.274 -1.990 0.309", "H 0.241 2.624 0.346"], "saddle 2": ["F 1.069 -0.753 -1.699", "Si 0.862 0.838 -1.325", "F 2.338 0.886 -0.459", "Si -0.275 1.723 0.652", "O -0.848 0.885 -1.645", "Cl -1.493 0.542 -3.398", "O -1.915 -1.498 -0.508", "O -0.246 -1.881 1.658", "O 2.468 -1.270 1.445", "H 1.337 1.688 -2.435", "H 0.574 1.451 1.845", "H -0.315 3.200 0.455", "H -1.648 1.264 0.968", "H -1.638 -0.652 -0.920", "H -2.827 -1.347 -0.218", "H -0.853 -1.739 0.890", "H -0.630 -1.356 2.376", "H 1.504 -1.464 1.489", "H 2.535 -0.519 0.830"], "the products' complex": ["F 1.254 1.767 1.792", "Si -0.227 1.250 1.330", "F -0.747 1.147 2.940", "Si -0.720 -1.729 1.889", "O -0.335 -0.370 1.037", "Cl 0.549 -1.534 -3.281", "O -1.282 0.780 -2.332", "O 0.402 1.520 -0.448", "O 2.366 -0.022 -1.278", "H -1.303 2.185 0.973", "H 0.208 -1.915 3.031", "H -0.592 -2.875 0.960", "H -2.113 -1.658 2.394", "H -0.772 0.000 -2.676", "H -2.095 0.405 -1.961", "H -0.292 1.302 -1.148", "H 1.204 0.964 -0.711", "H 1.847 -0.570 -1.922", "H 2.649 -0.646 -0.590"], "held point 2": ["F 0.077 -2.850 -1.472", "Si 0.200 -1.220 -1.689", "F -0.139 -1.142 -3.282", "Si -1.542 -0.361 -0.385", "O 0.667 -0.249 1.500", "Cl 1.672 -1.601 1.737", "O -1.035 -0.091 3.506", "O 0.645 1.287 -2.125", "O 1.894 1.666 0.244", "H 1.635 -0.986 -1.481", "H -2.706 -0.264 -1.321", "H -1.939 -1.322 0.673", "H -1.324 0.995 0.160", "H -0.391 -0.169 2.737", "H -1.838 -0.536 3.197", "H -0.104 1.893 -2.231", "H 1.083 1.555 -1.274", "H 1.700 2.476 0.737", "H 1.447 0.920 0.768"], "intermediate 3": ["F -0.740 1.702 -2.280", "Si -0.423 0.148 -1.579", "F -0.102 -1.495 -0.895", "Si 1.894 0.535 -1.407", "O -1.308 2.888 0.793", "Cl 0.346 3.020 1.186", "O -1.404 0.541 -0.256", "O 0.779 -2.295 1.500", "O -1.585 -0.981 2.020", "H -1.070 -0.528 -2.734", "H 2.393 0.225 -0.036", "H 2.650 -0.365 -2.331", "H 2.330 1.925 -1.725", "H -1.497 -0.366 2.764", "H 0.559 -2.074 0.567", "H -1.371 1.968 0.352", "H 0.738 -3.262 1.549", "H -1.445 -0.090 0.506", "H -0.742 -1.494 2.007"], "intermediate 4": ["F -2.554 -0.359 -1.615", "Si -1.802 -0.706 -0.207", "F -2.842 -1.743 0.508", "Si -1.729 1.257 1.109", "O 0.211 1.164 0.650", "Cl 1.188 2.464 1.209", "O 2.231 -1.540 -1.567", "O 0.783 0.844 -2.061", "O 1.822 -1.000 1.104", "H -0.652 -1.555 -0.583", "H -1.755 2.607 0.480", "H -1.358 1.182 2.549", "H -3.257 1.138 1.316", "H 3.183 -1.472 -1.737", "H 2.137 -1.418 -0.590", "H 1.309 0.017 -2.005", "H 0.576 1.042 -1.121", "H 1.311 -1.687 1.558", "H 1.196 -0.239 1.003"], "saddle 3": ["F 1.599 -1.229 -1.794", "Si 0.203 -0.400 -1.482", "F -0.316 -0.188 -3.018", "Si -1.110 -1.973 -0.361", "O -1.168 1.485 1.467", "Cl -0.415 3.014 1.476", "O 0.754 -0.284 1.520", "O 3.215 0.779 0.987", "O -1.866 0.915 -0.976", "H 0.731 0.874 -0.986", "H -1.911 -1.400 0.744", "H -2.051 -2.568 -1.352", "H -0.259 -3.072 0.166", "H 0.012 0.404 1.561", "H 0.639 -0.846 2.300", "H 2.325 0.400 1.195", "H 3.113 1.155 0.100", "H -1.856 1.721 -1.514", "H -1.641 1.212 -0.031"], "saddle 4": ["F -2.378 -0.453 -1.794", "Si -1.835 -0.636 -0.269", "F -2.966 -1.600 0.407", "Si -1.908 1.428 0.838", "O 0.338 0.961 0.931", "Cl 1.234 2.182 1.706", "O 2.202 -1.543 -1.588", "O 0.824 0.944 -1.747", "O 1.851 -1.234 1.120", "H -0.635 -1.485 -0.370", "H -1.401 2.624 0.128", "H -1.761 1.410 2.313", "H -3.410 1.631 0.702", "H 3.152 -1.488 -1.770", "H 2.127 -1.500 -0.601", "H 1.320 0.102 -1.825", "H 0.687 1.034 -0.771", "H 1.307 -1.945 1.490", "H 1.253 -0.433 1.100"], "saddle 5": ["F -1.917 -3.520 -0.533", "Si -1.296 -2.033 -0.839", "F -2.635 -1.125 -0.746", "Si 0.336 -1.753 0.821", "O -0.532 0.659 1.004", "Cl -1.976 0.993 1.827", "O -0.446 0.619 -1.579", "O 1.404 2.375 1.431", "O 1.904 2.171 -1.344", "H -0.890 -2.107 -2.256", "H -0.206 -1.704 2.197", "H 1.429 -0.810 0.504", "H 0.986 -3.109 0.726", "H -0.599 0.742 -0.589", "H -1.208 1.027 -2.016", "H 0.644 1.718 1.342", "H 2.063 1.924 1.979", "H 1.835 2.292 -0.371", "H 1.103 1.643 -1.557"], "saddle 6": ["F -1.424 -0.918 -2.436", "Si -1.374 -0.802 -0.789", "F -0.276 -1.964 -0.469", "Si -0.876 1.453 -0.398", "O 1.162 0.750 -0.323", "Cl 2.321 2.005 -0.250", "O -1.355 -0.921 1.872", "O 1.358 -0.559 2.020", "O 2.140 -0.840 -2.304", "H -2.708 -1.310 -0.412", "H -0.409 2.266 -1.550", "H -0.585 1.990 0.954", "H -2.370 1.819 -0.462", "H -1.815 -0.196 2.321", "H -0.397 -0.781 2.073", "H 1.354 -0.057 1.158", "H 1.673 0.074 2.682", "H 1.813 -1.730 -2.109", "H 1.769 -0.277 -1.577"]}, "notes_on_the_results": {"doubts": ["For saddle 1: the surface is so flat that the vibrations don't confirm it as a saddle.", "For saddle 3: the surface is so flat that the vibrations don't confirm it as a saddle.", "Another path's highest level is nearly as low, and its barrier differs by over 10 kJ/mol. Which of the two is taken is uncertain.", "By ωB97M-V, the way into intermediate 3 is within 4 kJ/mol of the highest top still to be crossed, so it's uncertain whether that minimum is reached. With it the barrier is 48 kJ/mol.", "The highest point of the climb is held point 1, and no saddle, so the barrier is only a rough one."]}, "run_times": ["search by a learned potential (OrbMol-v2) plus a model of solvation, 5 runs (11 to 19 atoms): 90 to 864 s each on 16 vCPUs (AMD EPYC, Intel Xeon).", "convergence of saddles, with the descents to their ends, by B3LYP-D4 in C-PCM water, in PySCF, 10 runs (19 atoms): 231 to 538 s each on 8 vCPUs (AMD EPYC, Intel Xeon).", "relaxation of the lowest candidates by B3LYP-D4 in C-PCM water, in PySCF, 7 runs (19 atoms): 35 to 410 s each on 8 vCPUs (AMD EPYC, Intel Xeon).", "vibrations by B3LYP-D4 in C-PCM water, in PySCF, 14 runs (19 atoms): 300 to 493 s each on 16 vCPUs (AMD EPYC, Intel Xeon).", "def2-TZVPD single points in PySCF, in four functionals in SMD water, and in ωB97M-V also in C-PCM and a vacuum, 21 runs (2 to 19 atoms): 9 to 628 s each on 4 vCPUs (AMD EPYC, Intel Xeon).", "relaxed scan of a bond by B3LYP-D4 in C-PCM water, in PySCF (19 atoms): 401 s on 8 vCPUs (AMD EPYC).", "search by a learned potential (OrbMol-v2) plus a model of solvation, 4 runs (2 to 9 atoms): 9 to 161 s each on 4 vCPUs (AMD EPYC).", "relaxation of the lowest candidates by B3LYP-D4 in C-PCM water, in PySCF, 5 runs (2 to 11 atoms): 16 to 142 s each on 4 vCPUs (AMD EPYC, Intel Xeon).", "vibrations by B3LYP-D4 in C-PCM water, in PySCF, 5 runs (2 to 11 atoms): 7 to 135 s each on 4 vCPUs (AMD EPYC, Intel Xeon)."]}